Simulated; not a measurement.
{"property": "core-level binding energies and their shifts (XPS)", "surface": "bare TiN(100)", "species": "AlCl3 (aluminium trichloride), adsorbed whole. Its Al is bonded to 1 N of the surface; 3 of its Cl are each bonded to 1 Ti of the surface.", "structure_from": "r²SCAN+rVV10 in our DFT code relaxed it, after a search with a learned potential. It's the lowest structure found in which the adsorbate stays whole, and its reactions, which may lead lower, weren't searched for. In that functional it lies at -3.01 eV from the clean slab and the free adsorbate.", "series": ["Core levels after adsorption of the methylaluminium chlorides on bare TiN(100), changing the number of Cl", "Core levels after adsorption of compounds of Al on bare TiN(100), changing the ligands", "Core levels after adsorption of the compounds MCl3 on bare TiN(100), changing the central atom M", "Core levels after adsorption of AlCl3 on the bare (100) faces of cubic nitrides and carbides, changing the compound", "Core levels after adsorption of AlCl3 on the metals, nitrides and oxides that meet in selective deposition, changing the surface"], "slab": "The slab was cut from the bulk crystal, with 4 atomic layers. The lowest 2 are held at the bulk's places. Here its cell has 52 Ti, 52 N, Al and 3 Cl in all, on 1.16 nm², which makes 0.86 of the added species per nm².", "definition": "A binding energy is the energy that takes one electron out of that atom's core shell, with the other electrons relaxed and the nuclei held, as in the main line of an X-ray photoelectron spectrum (XPS). It counts from the Fermi level. For a shift from a gas, the clean face's work function is added. A shift is this line less the other, so that a positive one is a higher binding energy. Its initial-state part is the change in the depth of the shell's Kohn–Sham level without a hole, and its final-state part is the rest, which is negative where the hole is better screened. Satellites, multiplets and vibrations are left out.", "method": "Plane-wave PAW DFT in VASP 6.6.1, in r²SCAN, RPBE and PBEsol, all on that one structure, with a cutoff of 450 eV, real-space projectors, Gaussian smearing of 0.15 eV, a Γ-centred 3×3 mesh, and the Coulomb kernel cut off across the vacuum. The PAW files are Ti_sv, N_GW, Al_GW and Cl_GW. Each energy is the difference of two self-consistent total energies, with and without the hole (ΔSCF). The hole is spherical and has no spin, and the rest of the core is frozen. The runs have no spin. The electron goes to the Fermi level. Our own classical correction, for a charge and its mirror image with the calculated dipole, takes out the repulsion of the hole's periodic images. Charges are Bader's, from critic2, and count the hole's own. They're only a rough guide to a shift, since a hole makes its atom's basin swell, and the border between two atoms of one element moves easily. So a species' gain of Bader electrons overstates what the hole draws from the slab, most of all where its atom is bonded to the surface. A bond here is a distance within about 0.4 Å of the sum of two covalent radii.", "scale": "The calculation gives only differences, so each functional is made to match one measured line of each element, which no shift depends on: Al 2p3/2 at 72.7 eV from the Fermi level in aluminium (as given by Preobrajenski et al., 2021); Cl 2p3/2 at 207.39 eV in HCl gas (as given by Beach, 1985); Ti 2p3/2 at 453.8 eV from the Fermi level in titanium (as given by the X-Ray Data Booklet); N 1s at 405.52 eV in NH3 gas (as given by Jana and Herbert, 2023).", "known_errors": "Our lab check was on faces of metals, clean and with atoms or small molecules. r²SCAN missed 19 measured shifts of the substrate's own top atoms by 0.07 eV on average, or 20% of their mean size (RPBE by 0.06 eV and PBEsol by 0.06 eV), and by 0.1 at most, and had the right sign in 15 of the 15 of 0.2 eV or more. It missed 34 binding energies by 0.20 eV on average, or 0.05% (RPBE by 0.26 eV and PBEsol by 0.27 eV), and by 0.7 at most. In a change of those from one species or surface to another it missed by 0.29 eV, or 23% of the changes' mean size. That met our own marks. It had no case like this one, with such a species on this sort of substrate, so these values' errors may be larger. The scale of Al and Ti is set in a metallic crystal, and carries over to other materials less well. On such scales r²SCAN's binding energies of gases were off from measurements by -0.1 to +0.1 eV for Sn, -1.2 to -0.3 eV for Ti, -1.1 to -0.3 eV for Cr, +0.3 to +0.4 eV for Fe and +0.2 to +0.9 eV for Co (at most 0.3%), and no other element was tested. A distance between such a line and another element's has that error too, and shifts between like compounds should be surer. On the molecules by which we chose the PAW files, r²SCAN's shifts differed on average from those of all-electron PySCF, whose whole core relaxes, by 0.15 eV for Al (6%; 6 molecules; 0.09 eV in the final-state part alone), 0.09 eV for Cl (3%; 7 molecules; 0.03 eV in the final-state part alone), 0.09 eV for Ti (3%; 3 molecules; 0.10 eV in the final-state part alone) and 0.04 eV for N (1%; 8 molecules; 0.02 eV in the final-state part alone). In tests on Al, Cu or Ru, a line moved by 0.02 eV on average and 0.07 at most with the holes twice as far apart, at the same coverage (6 holes, in PBEsol); by 0.01 eV on average and 0.02 at most with a finer k-mesh (6 holes, in PBEsol); by 0.04 eV on average and 0.14 at most with a cutoff of 600 eV and exact projectors (6 holes, in r²SCAN). At the top of a tall species the holes' distance moved one by 0.11 eV. No thicker slab of a metal was tested. No shift of a surface species from a free molecule was checked against measurements, and such a one also has the error of the face's vacuum level. The lines are for this coverage, and include the field of the species in the other cells. In three PBEsol tests outside metals, a quarter of the coverage moved a line by 0.14 to 0.37 eV, or 14 to 27% of the species' change to the vacuum level. A line also depends on its structure: bonds 0.02 Å shorter moved one molecule's Hf 4f by 0.22 eV.", "substrate": {"about": "Its own lines are of a hole in a supercell of 128 atoms of the bulk crystal, at the slab's calculated lattice. The scales' crystals have lattices of their own, so even a pure metal's line can differ a little from the one that sets its scale.", "binding_energy_eV": {"Ti 2p3/2": {"r²SCAN": 454.73, "RPBE": 454.75, "PBEsol": 454.76}, "N 1s": {"r²SCAN": 397.22, "RPBE": 397.22, "PBEsol": 397.43}}, "clean_face's_work_function_eV": {"r²SCAN": 2.71, "RPBE": 2.63, "PBEsol": 2.91}, "work_function_with_the_species_in_r²SCAN_eV": 3.55}, "lines": [{"line": "Al 2p3/2", "atom": "Al1", "which_is": "Al in AlCl3, bonded to 3 Cl, and to N of the surface", "atoms_like_it_with_itself": 1, "bond_lengths_ang": {"Cl": [2.15, 2.15, 2.17], "surface N": [1.86]}, "height_over_the_clean_face's_outermost_heavy_atom_ang": 2.0, "binding_energy_eV": {"r²SCAN": 75.47, "RPBE": 75.23, "PBEsol": 75.09}, "shifts": [{"from": "free AlCl3's Al bonded to 3 Cl", "eV": {"r²SCAN": -4.46, "RPBE": -4.53, "PBEsol": -4.41}, "initial-state_part_in_r²SCAN_eV": -1.97, "final-state_part_in_r²SCAN_eV": -2.49}], "in_r²SCAN": {"bader_charge_without_and_with_the_hole_e": [2.38, 2.4], "species'_gain_of_bader_electrons_with_the_hole": 0.67, "correction_for_the_hole's_images_already_included_eV": -0.02}}, {"line": "Cl 2p3/2", "atom": "Cl2", "which_is": "Cl in AlCl3, bonded to Al, and to Ti of the surface", "atoms_like_it_with_itself": 3, "bond_lengths_ang": {"Al": [2.15], "surface Ti": [2.87]}, "height_over_the_clean_face's_outermost_heavy_atom_ang": 2.7, "binding_energy_eV": {"r²SCAN": 200.41, "RPBE": 200.28, "PBEsol": 200.22}, "shifts": [{"from": "free AlCl3's Cl bonded to Al", "eV": {"r²SCAN": -3.32, "RPBE": -3.43, "PBEsol": -3.32}, "initial-state_part_in_r²SCAN_eV": -1.13, "final-state_part_in_r²SCAN_eV": -2.19}], "in_r²SCAN": {"bader_charge_without_and_with_the_hole_e": [-0.81, -0.1], "species'_gain_of_bader_electrons_with_the_hole": 0.37, "range_of_the_like_atoms'_initial-state_shifts_from_this_one_eV": [-0.07, 0.0], "correction_for_the_hole's_images_already_included_eV": -0.07}}, {"line": "Ti 2p3/2", "atom": "Ti3", "which_is": "surface Ti bonded to 5 N, and to Cl of the species", "atoms_like_it_with_itself": 3, "bond_lengths_ang": {"N": [2.04, 2.04, 2.12, 2.14, 2.22], "species Cl": [2.87]}, "height_over_the_clean_face's_outermost_heavy_atom_ang": -0.1, "binding_energy_eV": {"r²SCAN": 454.79, "RPBE": 454.79, "PBEsol": 454.8}, "shifts": [{"from": "the substrate's own line", "eV": {"r²SCAN": 0.06, "RPBE": 0.04, "PBEsol": 0.04}, "initial-state_part_in_r²SCAN_eV": 0.15, "final-state_part_in_r²SCAN_eV": -0.09}], "in_r²SCAN": {"bader_charge_without_and_with_the_hole_e": [1.81, 1.44], "range_of_the_like_atoms'_initial-state_shifts_from_this_one_eV": [-0.11, 0.0], "correction_for_the_hole's_images_already_included_eV": 0.0}}, {"line": "N 1s", "atom": "N4", "which_is": "surface N bonded to 5 Ti, and to Al of the species", "atoms_like_it_with_itself": 1, "bond_lengths_ang": {"Ti": [2.22, 2.22, 2.22, 2.24, 2.25], "species Al": [1.86]}, "height_over_the_clean_face's_outermost_heavy_atom_ang": 0.2, "binding_energy_eV": {"r²SCAN": 397.35, "RPBE": 397.31, "PBEsol": 397.51}, "shifts": [{"from": "the substrate's own line", "eV": {"r²SCAN": 0.13, "RPBE": 0.09, "PBEsol": 0.08}, "initial-state_part_in_r²SCAN_eV": -0.05, "final-state_part_in_r²SCAN_eV": 0.18}], "in_r²SCAN": {"bader_charge_without_and_with_the_hole_e": [-2.05, -1.65], "correction_for_the_hole's_images_already_included_eV": 0.0}}], "agreement_of_the_functionals": {"shifts_whose_sign_they_agree_on": 2, "shifts_whose_sign_they_disagree_on": 0, "other_shifts_within_0.1_eV_of_zero_in_one_or_more": 2, "their_mean_span": "0.08 eV, or 4% of the shifts' mean size"}, "clean_face's_top_atoms'_binding_energies_in_r²SCAN_eV": ["N bonded to 5 Ti, 0.0 Å deep: 396.83", "Ti bonded to 5 N, 0.2 Å deep: 454.80", "N bonded to 6 Ti, 2.2 Å deep: 397.44", "Ti bonded to 6 N, 2.2 Å deep: 454.55"], "structure": {"about": "In Å, with z along the outward normal. The atoms with lines are numbered, and the rest of the species and the slab's nearest atoms follow.", "cell_ang": [[10.77, 0.0, 0.0], [0.0, 10.77, 0.0], [0.0, 0.0, 20.0]], "atoms": ["Al1 0.00 0.00 0.00", "Cl2 1.71 1.10 0.71", "Ti3 2.11 0.70 -2.11", "N4 -0.05 0.25 -1.84", "Cl -1.99 0.37 0.71", "Cl 0.41 -2.07 0.52", "N 2.02 0.67 -4.14", "N 4.10 1.10 -2.01", "N 1.61 2.76 -2.06", "N 2.45 -1.41 -2.04", "Ti -2.22 -0.15 -2.11", "Ti -0.47 2.41 -2.17", "Ti -0.05 0.24 -4.08", "Ti 0.38 -1.94 -2.12", "Ti 4.08 1.08 -4.17", "Ti 3.68 3.18 -2.17", "Ti 1.61 2.72 -4.18", "Ti 2.41 -1.39 -4.16", "Ti 4.52 -1.00 -2.17", "N -1.72 -2.24 -2.04", "N -2.55 1.93 -2.06", "N -2.12 -0.16 -4.14", "N -0.46 2.32 -4.16", "N 0.36 -1.82 -4.16", "N 0.79 -3.92 -2.05", "N 3.68 3.16 -4.16", "N 4.51 -0.99 -4.16"]}, "run_times": ["the ground state of a slab in VASP, in PBEsol and then RPBE and then r²SCAN (108 atoms): 2,463 s on 16 vCPUs (AMD EPYC).", "a core hole of a slab in VASP, in PBEsol and then RPBE and then r²SCAN, 4 runs (108 atoms): 2,741 to 3,447 s each on 16 vCPUs (AMD EPYC, Intel Xeon)."]}